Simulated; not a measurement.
{"formula": "BaAgScS3", "space_group": "Cmcm", "property": "refractive index and optical absorption", "method": {"name": "r²SCAN by independent particles, moved to HSE06's gap, without excitons, local fields, phonons or spin–orbit coupling", "program": "dft", "known_error": "In our tests on 54 crystals with direct gaps over 1.2 eV, it missed the refractive index measured below the gap by 3% on average, while Abbe numbers were about a quarter too high, and absorption near the edge was often only half the measured."}, "notes": ["The onsets share the error of HSE06's gap. In our tests on 80 compounds of Cu or Ag, HSE06 missed the measured gap by 0.35 eV on average, and was usually too narrow.", "Coordinates of k are in the reciprocal axes of the conventional cell.", "The remaining notes are on the crystal's structure and ground state.", "r²SCAN puts Cu's and Ag's filled d levels too high, so such a compound's gap is typically 0.6 to 1.1 eV too narrow, and can close."], "values": {"refractive_index_at_long_wavelengths": 2.52, "electronic_permittivity": 6.37, "refractive_index_at_589_nm": 2.73, "refractive_index_at_589_nm_by_polarisation": {"along a": 2.78, "along b": 2.63, "along c": 2.78}, "birefringence_at_long_wavelengths": 0.101, "birefringence_at_589_nm": 0.151, "abbe_number": null, "onset_of_direct_absorption_at_1_per_μm_eV": 2.43, "onset_above_band_gap_eV": 0.25, "onset_of_direct_absorption_at_10_per_μm_eV": 3.31, "direct_absorption_at_589_nm_per_μm": 0, "efficiency_of_an_ideal_solar_cell_0.5_μm_thick_by_direct_absorption_percent": 10.8}, "structure": {"cell": {"a": 4.013, "b": 13.612, "c": 10.043}, "sites": [["Ag", "4c", 0, 0.4639, 0.25], ["Ba", "4c", 0, 0.7459, 0.25], ["Sc", "4a", 0, 0, 0], ["S", "4c", 0, 0.0724, 0.25], ["S", "8f", 0, 0.3714, 0.0402]], "relaxed_in": "r²SCAN", "starting_structure": "a calculated one from the Open Quantum Materials Database"}, "ground_state": {"method": "r²SCAN", "program": "dft", "energy_above_hull_meV_per_atom": 47, "magnetic_order": "none"}, "notes_on_the_results": {"notes": ["Every transition is moved up by 0.65 eV, which makes the least direct gap 2.38 eV, as in HSE06. The band gap in HSE06 is 2.17 eV, and without phonons nothing is absorbed between the two.", "The transition across r²SCAN's least direct gap, at the zone-boundary point k = (0, 1, 0), is weak: its Kane energy 2|p|²/m is 0.07 eV, as a mean over polarisations (0.21 along a, 0.00 along b and 0.00 along c). The first transition at that point whose mean Kane energy is 1 eV or more lies 1.42 eV higher.", "Some polarisation reaches 1 per μm at 2.39 eV, and at 3.08 eV all of them do, a spread of 0.69 eV. By axis, it is first reached at 2.39 eV along a, 2.70 eV along b and 3.08 eV along c.", "Up to 9 eV, the mean ε₂, smoothed by 0.1 eV, has peaks of 8.8 at 3.9 eV and 8.4 at 5.6 eV.", "The mean index rises by 0.1938 from 656 to 486 nm, for an Abbe number of 8.9, which doesn't count, since the crystal absorbs at or near those wavelengths.", "Sunlight (AM1.5G) offers 11.1 mA/cm² above the band gap of 2.17 eV, of which a film 500 nm thick on a mirror, with no reflection at its front, absorbs 6.3 by direct transitions. With only the radiative loss of a perfect absorber with that gap, a film's efficiency would be 10.8%."]}, "run_times": {"this_property": ["HSE06 single point with band energies (12 atoms, 48 k-points, bands at 1 k-point): 20 s on 16 vCPUs (AMD EPYC).", "r²SCAN single point with independent-particle optics (12 atoms, 81 k-points, 130 bands, k·p interpolation between the k-points): 47 s on 4 vCPUs (AMD EPYC).", "r²SCAN single point with independent-particle optics (12 atoms, 81 k-points, 1 k-point for the optics, 41 empty bands): 15 s on 4 vCPUs (AMD EPYC).", "Together these used 9.5 vCPU-minutes."]}}